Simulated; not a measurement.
{"formula": "EuCuSeF", "space_group": "P4/nmm", "property": "band gap", "method": {"name": "HSE06, without phonons or spin–orbit coupling", "program": "our DFT code", "known_error": "In our tests on three rock-salt chalcogenides of divalent europium, HSE06's gap was 1 to 1.5 eV narrower than the measured one, and we have no test on its other compounds."}, "notes": ["With divalent europium this gap depends on the code: VASP's is usually about 0.3 eV narrower than our DFT code's.", "HSE06 with spin–orbit coupling isn't set up here for magnets.", "The remaining notes are on the crystal's structure and ground state.", "r²SCAN can make the volume of a compound of divalent Eu 5% too small.", "r²SCAN puts europium's filled 4f states too high, so the real gap may be much wider than r²SCAN's.", "r²SCAN can choose the wrong magnetic order, or give one to a crystal that really has none."], "caution": "The crystal's structure or ground state is in some doubt; see the notes after the results.", "values": {"band_gap_eV": 2.03, "gap_type": "direct", "valence_top_at": "Γ", "conduction_bottom_at": "Γ", "least_direct_gap_eV": 2.03, "band_gap_with_spin_orbit_eV": null}, "structure": {"origin_choice": 2, "cell": {"a": 4.016, "c": 8.786}, "sites": [["Eu", "2c", 0.25, 0.25, 0.3337], ["Cu", "2a", 0.75, 0.25, 0], ["Se", "2c", 0.25, 0.25, 0.8285], ["F", "2b", 0.75, 0.25, 0.5]], "relaxed_in": "r²SCAN", "starting_structure": "a calculated one from the Materials Project"}, "ground_state": {"method": "r²SCAN", "program": "our DFT code", "energy_above_hull_meV_per_atom": 42, "band_gap_eV": 0.3, "magnetic_order": "ferromagnetic", "kind_of_order_is_decided_in_this_method": false}, "notes_on_the_results": {"notes": ["Both edges belong to the majority spin.", "The valence bands are as high at Z, to within 0.01 eV.", "The remaining notes are on the crystal's structure and ground state.", "Going by its formulas, the lowest mixture of competing phases holds more trivalent Eu than the crystal does. r²SCAN binds that ion too weakly, and so puts the crystal too low against that mixture.", "The magnetic order is undecided, since the lowest states are too close to rank with confidence.", "The gap depends on the order: in r²SCAN and on the same k-points, another state, with opposed spins and no net moment, has a gap that is 0.15 eV wider."]}, "run_times": {"this_property": ["Our DFT code, HSE06 single point with band energies (8 atoms, 75 k-points, bands at 6 k-points, spin-polarised): 41 s on 16 vCPUs (AMD EPYC)."]}}